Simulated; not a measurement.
{"series": "Substitutional B at the perfect 60° dislocation (glide set) in diamond-cubic elements", "what_changes": "the host", "about": "These values are gathered from the members' own records, and the series may have further members that aren't given here. A pair of members is compared in the methods that have both. The methods disagree on it if two put it in opposite orders, each by more than any stated margin, and it's otherwise too close to tell if one is within that margin. Signs are counted likewise. A percentage is null where the mean size is within the margin. Agreement between methods doesn't show that they're right.", "quantities": [{"quantity": "the binding energy at the best place found, with the Fermi level at mid-gap unless a note says otherwise, in eV (positive for attraction)", "methods_and_checks": ["Plane-wave PAW DFT, on periodic arrays of dislocations 1 to 4 nm apart. r²SCAN relaxed the structures, and the other methods are single points. This kind of calculation missed its small check against measurements. In Si, r²SCAN binds neutral O 44% and neutral B 90% more strongly than measured, and neutral Au 53% more weakly, though measurements average over sites. A weaker check of sites, mostly against images of nitride alloys, passed with 9 of 10: in eight cases in GaN, AlN and diamond (four from one experiment) r²SCAN puts the solute on the observed side of the core, as its size alone would, and in GaN it picks the dislocation that gathers more Al, but not the one that gathers more Mg. Binding energies in other hosts, and the charge levels, are unchecked."], "members": [{"member": "diamond", "note": "Its charge is −1 at the core and −1 in the perfect crystal.", "r²SCAN": 1.38, "HSE06": 1.43, "dielectric-dependent r²SCAN hybrid": 1.45}, {"member": "Si", "note": "Its charge is −1 at the core and −1 in the perfect crystal. In r²SCAN the clean cell would itself take up charge at that Fermi level, so the neutral line isn't the true reference there.", "r²SCAN": 0.56, "HSE06": 0.56, "dielectric-dependent r²SCAN hybrid": 0.57}], "agreement": {"margin": 0.03, "all methods": {"on_each_member's_sign": {"agree": 2, "disagree": 0}, "on_each_pair's_order": {"agree": 1, "disagree": 0}}, "HSE06 against r²SCAN": {"on_each_member's_sign": {"agree": 2, "disagree": 0}, "on_each_pair's_order": {"agree": 1, "disagree": 0}, "mean_difference": 0.025, "mean_absolute_difference_as_percent_of_the_mean_size": 2.6, "mean_absolute_difference_in_changes_between_members_as_percent_of_their_mean_size": 6.1}, "dielectric-dependent r²SCAN hybrid against r²SCAN": {"on_each_member's_sign": {"agree": 2, "disagree": 0}, "on_each_pair's_order": {"agree": 1, "disagree": 0}, "mean_difference": 0.04, "mean_absolute_difference_as_percent_of_the_mean_size": 4.1, "mean_absolute_difference_in_changes_between_members_as_percent_of_their_mean_size": 7.3}}}]}